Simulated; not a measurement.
{"film": "amorphous In–Ga–Zn oxide (In:Ga:Zn = 2:1:2)", "defect": "one H in an oxygen vacancy", "method": "Plane-wave PAW DFT in VASP 6.6.1, with the potentials In_d, Ga_d_GW, Zn, O and H, at 450 eV, in a periodic amorphous cell of about 72 metal atoms, made self-consistent at the one k-point (¼, ¼, ¼). Each run begins with a rough one in PBEsol, which in a charged cell gives a BRMIX warning, as it starts from neutral atoms. Every run is a single point at a structure that r²SCAN relaxed in our DFT code, in a cell that a learned potential had quenched. A defect's structure is a minimum from a search about one site. It needn't be the lowest there, nor its charge the stable one. The cell has one defect for about 100 O, and a uniform background cancels any charge. Its O are matched to the perfect film's by the least movement, which also names any vacant site, and a distance from the defect is from the nearest of that site and its H. r²SCAN and LAK are meta-GGAs, and HSE06 is a screened hybrid. A shift is a core electron's binding energy, as XPS sees it, less its element's mean in the perfect cell. An initial-state shift has no hole, and is that of the depth of r²SCAN's 1s level, for the metals too. A shift with the hole comes from the cost in total energy of taking an electron from one atom's O 1s, In 3d, Ga 2p or Zn 2p shell and out of the cell, while the valence electrons relax, without spin, and the atoms and the other core electrons are held. That cost less the 1s level's depth is set against its mean over eight O, or two atoms of that metal, drawn at random from the perfect cell, and the difference is added to the initial-state shift. A defect's cell is aligned with the perfect one on the levels of the half of the atoms that lie furthest from the defect. The atoms described are any hydroxyl's O, the nearest metal to any H on metal and, where electrons are trapped, the nearby metal or pair of metals whose spheres gain most s electrons in r²SCAN. Beside an H, those must also match the metals that hold the electrons in our DFT code. If that leaves no O or no metal, the most changed one is added, which is that within 4 Å whose 1s level the defect moves most, up or down. In, Ga and Zn count as bonded to O within 2.65, 2.35 and 2.5 Å, and to H within 2.45, 2.2 and 2.25, and H to O within 1.3.", "film's_making": "The film is modelled by 7 cubic, periodic and stoichiometric cells of 161 atoms, with no surface and no hydrogen of their own. A learned potential cooled each from a melt, at 10 K/ps from 1,900 to 700 K, at no pressure. 1 more of this film's cells was dropped for beginning to crystallise. r²SCAN relaxed the cells to zero pressure, though a cube keeps a shear stress of about 1 GPa, and aged them: it put a vacancy (neutral, and +2) or a proton at each O, or a hydride beside each metal atom, relaxed, undid that and relaxed again, and kept any form that was over 0.04 eV lower with no O–O or metal–metal bond. A wider search can still find lower ones. A sputtered or ALD film isn't made so, and its structure may differ.", "known_errors": "An initial-state shift can have the wrong sign beside a defect: in our first 450 or so defects, r²SCAN's hole added 0.4 to 1.0 eV at a hydroxyl, and took 0.3 to 1.0 eV from a metal with trapped electrons, 0.2 ± 0.1 from a hydride's metal and 0.1 ± 0.2 from an O beside a vacancy. Beside a charged defect that was alone, with no free carriers, the shifts would be roughly 0.2 eV higher for each positive charge and lower for each negative one, which can be 100% of them, and that isn't added. The few drawn atoms leave the zero of the shifts with a hole unsure by about 0.04 eV, or 8% of a shift of 0.5 eV. In five defects' cells, a cutoff of 600 eV or four k-points moved r²SCAN's shifts by at most 0.01 eV, or 2% of their mean size. Between gases, such shifts were within about 5% of those of PySCF with all electrons, though each metal had only two or three gases. No larger cell was tried, and no second code has repeated a film.", "lab_check": "Against hydroxyls' measured O 1s shifts in eight crystalline hydroxides and oxyhydroxides, r²SCAN's were 14% (0.16 eV) off on average, mostly too small, which passes our bar of 25%. LAK's and HSE06's were 12% off. In amorphous InGaZnO₄, ZnGa₂O₄ and ZnAl₂O₄, seven separations of O 1s from a metal's line, less the same in that metal's own oxide, were 92% (0.23 eV) off in r²SCAN, which misses that bar, though the sources themselves scatter by 0.1 to 0.3 eV. The shifts of metal–metal bonds in GaSe and InSe had the right sign and were 33% too small, but are too few for a test. No shift at a vacancy or a hydride was checked.", "series": "XPS shifts: single H atoms in oxygen vacancies in amorphous In–Ga–Zn oxide (In:Ga:Zn = 2:1:2)", "cell": {"name": "cell 3, site 115", "atoms_with_no_defect": "In28 Ga14 Zn28 O91", "side_Å": 12.62, "film's_density_g/cm³": 6.03}, "charge": "+1", "hydrogen_is": "H on metal", "metals_about_the_vacant_site_in_the_perfect_film": "In3Ga", "atoms_within_4_Å_of_the_defect_or_described_below,_by_their_numbers_in_this_cell,_xyz_in_Å": "the vacant site: 0.08 -0.23 0.16; H 160: 0.00 0.00 0.00; Ga 38: 0.52 0.79 -1.42; In 12: -2.07 0.37 0.28; In 17: -0.25 -2.58 0.14; In 2: 1.62 -0.37 2.13; O 149: -1.54 0.98 -1.80; O 137: 2.34 0.47 -1.05; O 138: -1.82 -1.69 1.34; O 78: 1.64 1.67 1.50; O 119: 1.51 -2.29 1.39; O 116: -1.77 -1.77 -1.28; O 118: -1.30 2.35 1.00; O 142: 0.49 -0.32 -2.97; O 112: -0.25 0.01 3.22; O 111: 0.53 2.71 -1.53; O 101: 1.06 -3.07 -1.44; Ga 28: 3.07 1.45 0.30; In 16: -1.58 -0.76 -3.11; Zn 45: 0.06 3.58 0.19; In 27: -0.88 2.08 3.11; O 147: 3.77 -0.03 1.29; In 18: -2.17 -0.96 3.25; O 159: -3.97 -0.01 -0.42; O 126: -3.05 0.83 2.43", "atoms": [{"line": "O 1s of atom 119", "is": "the most changed O within 4 Å", "neighbours_(and_how_many_O_each_metal_has)": "In at 2.07 Å (5 O), Zn at 2.08 Å (4 O), In at 2.17 Å (5 O)", "from_the_defect_Å": 2.79, "in_the_perfect_film": "Zn at 1.95 Å (4 O), In at 2.09 Å (6 O), In at 2.20 Å (6 O)", "moved_from_there_Å": 0.06, "initial-state_shift_in_r²SCAN_eV": -0.17, "of_which_the_change_from_the_perfect_film_eV": 0.47, "shift_with_the_hole_eV": {"r²SCAN": -0.48, "LAK": -0.45, "HSE06": -0.49}}, {"line": "Ga 2p of atom 38", "is": "the nearest metal to an H on metal", "neighbours": "O at 1.89, 1.90, 1.92 and 2.10 Å; H at 1.71 Å; nearest metal In at 3.11 Å", "from_the_defect_Å": 1.71, "in_the_perfect_film": "O at 1.88, 1.89, 1.90, 1.95 and 2.11 Å; nearest metal Zn at 3.05 Å", "moved_from_there_Å": 0.12, "initial-state_shift_in_r²SCAN_eV": 0.56, "of_which_the_change_from_the_perfect_film_eV": 0.44, "shift_with_the_hole_eV": {"r²SCAN": 0.34, "LAK": 0.39, "HSE06": 0.36}}], "other_atoms_within_4_Å": {"columns": "the atom (and its neighbours), its distance from the defect in Å, its initial-state shift in r²SCAN, and the change in that from the perfect film, in eV", "rows": ["In 12 (5 O and 1 H, was 6 O) 2.12 0.75 0.40", "In 17 (5 O, was 6 O) 2.37 -0.03 0.48", "In 2 (5 O, was 6 O) 2.50 0.10 0.17", "O 149 (In3Ga) 2.56 0.19 0.20", "O 137 (Ga2Zn) 2.61 0.24 0.35", "O 138 (In3Zn) 2.67 0.29 0.37", "O 78 (In2Ga, was In2GaZn) 2.78 -0.12 -0.12", "O 116 (In3) 2.81 -0.53 0.23", "O 118 (In2Zn2) 2.86 0.34 0.06", "O 142 (In3Ga) 3.02 0.36 0.10", "O 112 (In3Zn) 3.09 0.23 0.12", "O 111 (In2GaZn) 3.16 0.45 0.08", "O 101 (In3) 3.40 0.00 0.15", "Ga 28 (4 O) 3.41 0.16 0.09", "In 16 (5 O) 3.57 0.05 0.07", "Zn 45 (4 O) 3.59 0.38 0.05", "In 27 (6 O) 3.84 0.20 0.13", "O 147 (In2GaZn) 3.87 0.60 0.14", "In 18 (5 O) 3.89 0.09 0.09", "O 159 (In3) 3.99 -0.03 0.05", "O 126 (In3Ga) 3.99 0.34 0.03"]}, "initial-state_shifts_in_r²SCAN_of_the_cell's_90_O": {"mean_change_from_the_perfect_film_of_the_14_within_4_Å_eV": 0.16, "greatest_eV": {"here": 0.62, "at_the_same_sites_in_the_perfect_film": 0.59}, "number_over_+0.8_eV": {"here": 0, "at_the_same_sites_in_the_perfect_film": 0}}, "rough_addition_to_the_shifts_beside_the_defect_if_it_were_alone,_with_no_background_or_free_carriers,_as_a_point_charge_in_the_film's_calculated_static_permittivity_eV": 0.2, "mean_seconds_for_one_hole_on_16_vCPUs,_with_the_last_two_starting_from_r²SCAN's_orbitals": {"the start in PBEsol": 224, "r²SCAN": 364, "LAK": 426, "HSE06": 2430}, "run_times": ["r²SCAN ground state, with core levels and field gradients, in VASP, 2 runs (161 atoms): 564 to 631 s each on 16 vCPUs (AMD EPYC, Intel Xeon).", "single points with a core hole in r²SCAN, then LAK, then HSE06, in VASP, 2 runs (161 atoms): 3,146 to 3,745 s each on 16 vCPUs (AMD EPYC, Intel Xeon).", "LAK ground state, with core levels and field gradients, in VASP (161 atoms): 728 s on 16 vCPUs (Intel Xeon).", "HSE06 ground state, with core levels and field gradients, in VASP (161 atoms): 3,411 s on 16 vCPUs (AMD EPYC)."]}